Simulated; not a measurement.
{"formula": "C30H24CdN4O8", "space_group": "P-1", "property": "effective masses", "method": {"name": "r²SCAN+rVV10 without spin–orbit coupling or phonons, as the bare bands' conductivity masses, averaged over each edge's carriers at 300 K", "program": "The DFT code and BoltzTraP2 26.3.1"}, "notes": ["A carrier's mass is the harmonic mean over directions.", "The distance to the next band is the least at one k-point, among the states within 0.1 eV of the edge.", "A density-of-states mass gives the effective density of states at 300 K, and can lie under the conductivity mass where a band isn't parabolic.", "Values are capped at 50 mₑ. A heavier mass is only rough, and the interpolation's noise can make it far too light.", "Coordinates of k are in the reciprocal axes of the conventional cell.", "The remaining notes are on the crystal's structure and ground state.", "The gap in r²SCAN+rVV10 is typically 20 to 30% too narrow, by our tests."], "caution": "Some of these results are doubtful; see the notes after them.", "values": {"electron_mass_mₑ": 7.6, "electron_masses_by_direction_mₑ": {"at 22° from b": 3.4, "at 8° from c": 11, "normal to the bc plane": "over 50"}, "electron_density_of_states_mass_mₑ": 6.6, "effective_density_of_conduction_states_at_300_K_per_cm3": 4.2e+20, "conduction_bottom_at": "zone-boundary point k = (0.5, 0, 0)", "distance_to_the_next_conduction_band_eV": 0.56, "hole_mass_mₑ": "over 50", "hole_masses_by_direction_mₑ": {"at 2° from a": 25, "at 17° from b": "over 50", "normal to the ab plane": "over 50"}, "hole_density_of_states_mass_mₑ": 13, "effective_density_of_valence_states_at_300_K_per_cm3": 1.1e+21, "valence_top_at": "zone-boundary point k = (−0.5, 0.5, 0.5)", "distance_to_the_next_valence_band_eV": 0.02}, "structure": {"cell": {"a": 8.487, "b": 9.474, "c": 9.407, "alpha": 103.8, "beta": 103.28, "gamma": 108.87}, "sites": [["N", "2i", 0.0119, 0.8121, 0.8019], ["N", "2i", 0.1823, 0.9209, 0.4689], ["H", "2i", 0.0652, 0.7286, 0.1784], ["H", "2i", 0.0662, 0.9181, 0.4028], ["H", "2i", 0.1742, 0.1632, 0.3626], ["H", "2i", 0.1931, 0.1882, 0.8497], ["H", "2i", 0.1934, 0.3782, 0.579], ["H", "2i", 0.179, 0.5277, 0.0798], ["H", "2i", 0.2053, 0.5576, 0.747], ["H", "2i", 0.2012, 0.7732, 0.9493], ["H", "2i", 0.2868, 0.2427, 0.0314], ["H", "2i", 0.4194, 0.4955, 0.2566], ["H", "2i", 0.4435, 0.0875, 0.8413], ["H", "2i", 0.4552, 0.3391, 0.4656], ["Cd", "1a", 0, 0, 0], ["C", "2i", 0.0025, 0.565, 0.5631], ["C", "2i", 0.0947, 0.2306, 0.3435], ["C", "2i", 0.1043, 0.3522, 0.4647], ["C", "2i", 0.1149, 0.612, 0.7154], ["C", "2i", 0.1153, 0.7343, 0.8302], ["C", "2i", 0.1712, 0.7143, 0.255], ["C", "2i", 0.2359, 0.6036, 0.2007], ["C", "2i", 0.2455, 0.0197, 0.6193], ["C", "2i", 0.2451, 0.8107, 0.4116], ["C", "2i", 0.3724, 0.585, 0.3005], ["C", "2i", 0.3829, 0.794, 0.5141], ["C", "2i", 0.3905, 0.008, 0.7219], ["C", "2i", 0.4058, 0.1222, 0.2116], ["C", "2i", 0.4434, 0.6781, 0.4553], ["C", "2i", 0.4532, 0.8965, 0.6728], ["O", "2i", 0.1756, 0.221, 0.9506], ["O", "2i", 0.1737, 0.1123, 0.6604], ["O", "2i", 0.2546, 0.0105, 0.1611], ["O", "2i", 0.4513, 0.2449, 0.1764]], "relaxed_in": "r²SCAN+rVV10", "starting_structure": "a measured one from the Crystallography Open Database"}, "ground_state": {"method": "r²SCAN+rVV10", "program": "dft", "energy_above_hull_meV_per_atom": 167, "magnetic_order": "none"}, "notes_on_the_results": {"notes": ["Electrons, whose edge lies at the zone-boundary point k = (0.5, 0, 0): 3.37 mₑ at 22° from b, 10.8 at 8° from c and 130 normal to the bc plane, with a harmonic mean of 7.56. Their density-of-states mass, with all bands and valleys, is 6.57 mₑ. At the edge's own wavevector, the next band lies 0.71 eV higher. Among the states within 0.1 eV of the edge, that vertical distance falls to about 0.56 eV.", "Holes, whose edge lies at the zone-boundary point k = (−0.5, 0.5, 0.5): 25.2 mₑ at 2° from a, 72 at 17° from b and 190 normal to the ab plane, with a harmonic mean of 51. Their density-of-states mass, with all bands and valleys, is 12.8 mₑ. At the edge's own wavevector, the next band lies 0.13 eV lower. Among the states within 0.1 eV of the edge, that vertical distance falls to about 0.02 eV."], "on_the_method": {"known_error": "We have no test on bands as narrow as its electrons' and holes', whose masses depend strongly on the functional, and whose real carriers often hop as small polarons."}}, "run_times": {"this_property": ["r²SCAN+rVV10 single point with band energies, 4 runs (67 atoms, 18 k-points): from 22 s (bands at 50 k-points) to 76 s (bands at 320 k-points) on 16 vCPUs (AMD EPYC), summing to 3.6 min.", "BoltzTraP2, band interpolation and Boltzmann transport (67 atoms, 6 bands, 313 irreducible k-points): 2 s on 4 vCPUs (AMD EPYC).", "Together these used 58 vCPU-minutes."]}}